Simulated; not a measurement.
{"formula": "AgScP2Se6", "space_group": "P-31c", "property": "refractive index and optical absorption", "method": {"name": "r²SCAN+rVV10 by independent particles, moved to HSE06's gap, without excitons, local fields, phonons or spin–orbit coupling", "program": "dft", "known_error": "In our tests on 54 crystals with direct gaps over 1.2 eV, it missed the refractive index measured below the gap by 3% on average, while Abbe numbers were about a quarter too high, and absorption near the edge was often only half the measured."}, "notes": ["Local fields would lower the index and the absorption most for light polarised perpendicular to its layers. In our tests on four layered semiconductors, that index less the one within the layers was 0.2 to 0.6 too high, so a large birefringence may be half the real one, and a small one many times too small or of the wrong sign.", "The onsets share the error of HSE06's gap. In our tests on 80 compounds of Cu or Ag, HSE06 missed the measured gap by 0.35 eV on average, and was usually too narrow.", "Coordinates of k are in the reciprocal axes of the conventional cell.", "The remaining notes are on the crystal's structure and ground state.", "r²SCAN+rVV10 puts Cu's and Ag's filled d levels too high, so such a compound's gap is typically 0.6 to 1.1 eV too narrow, and can close."], "values": {"refractive_index_at_long_wavelengths": 2.75, "electronic_permittivity": 7.56, "refractive_index_at_589_nm": 3.07, "refractive_index_at_589_nm_by_polarisation": {"across c": 3.23, "along c": 2.74}, "birefringence_at_long_wavelengths": 0.355, "birefringence_at_589_nm": 0.49, "abbe_number": null, "onset_of_direct_absorption_at_1_per_μm_eV": 2.49, "onset_above_band_gap_eV": 0.11, "onset_of_direct_absorption_at_10_per_μm_eV": 2.6, "direct_absorption_at_589_nm_per_μm": 0, "efficiency_of_an_ideal_solar_cell_0.5_μm_thick_by_direct_absorption_percent": 12.1}, "structure": {"cell": {"a": 6.465, "c": 13.42}, "sites": [["Ag", "2c", "1/3", "2/3", 0.25], ["Sc", "2a", 0, 0, 0.25], ["P", "4f", "1/3", "2/3", 0.6668], ["Se", "12i", 0.0212, 0.3308, 0.6194]], "relaxed_in": "r²SCAN+rVV10", "starting_structure": "a calculated one from the Materials Project"}, "ground_state": {"method": "r²SCAN+rVV10", "program": "dft", "energy_above_hull_meV_per_atom": 0, "magnetic_order": "none"}, "notes_on_the_results": {"notes": ["Every transition is moved up by 0.66 eV, which makes the least direct gap 2.46 eV, as in HSE06. The band gap in HSE06 is 2.39 eV, and without phonons nothing is absorbed between the two.", "The transition across r²SCAN+rVV10's least direct gap, at a point near k = (0.25, 0.25, 0.06), is weak: its Kane energy 2|p|²/m is 0.05 eV, as a mean over polarisations (0.07 across c and 0.00 along c). The first transition at that point whose mean Kane energy is 1 eV or more lies 1.62 eV higher.", "The polarisations' onsets lie close together: their spread, from where one reaches 1 per μm to where all do, is 0.03 eV.", "Up to 9 eV, the mean ε₂, smoothed, has peaks of 10 at 4.0 eV, 9.2 at 5.1 eV and 7.7 at 7.7 eV.", "The mean index rises by 0.6030 from 656 to 486 nm, for an Abbe number of 3.4, which doesn't count, since the crystal absorbs at or near those wavelengths.", "Sunlight (AM1.5G) offers 7.7 mA/cm² above the band gap of 2.39 eV, of which a film 500 nm thick on a mirror, with no reflection at its front, absorbs 6.3 by direct transitions. With only the radiative loss of a perfect absorber with that gap, a film's efficiency would be 12.1%."]}, "run_times": {"this_property": ["HSE06 single point with band energies (20 atoms, 32 k-points, bands at 3 k-points): 3.4 min on 16 vCPUs (AMD EPYC).", "r²SCAN+rVV10 single point with independent-particle optics, 2 runs (20 atoms, 48 k-points): 50 s (1 k-point for the optics, 45 empty bands) and 9.8 min (99 empty bands) on 4 vCPUs (AMD EPYC).", "Together these used 97 vCPU-minutes."]}}